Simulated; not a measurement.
{"formula": "Ba3Ge6O9N4", "space_group": "P3", "property": "second-order optical susceptibility", "method": {"name": "r²SCAN perturbation theory to third order, for the electrons at low frequency with the ions held", "program": "The DFT code, with our own scripts for the figures over directions", "known_error": "In our tests on 17 crystals with gaps over 1.5 eV in r²SCAN, a main entry was typically 15% from the one measured with infrared light and at worst 3 times it, in NaNO₂, and small entries were far rougher."}, "notes": ["The response has local fields but no excitons, and keeps r²SCAN's own gap, which is about 3.7 eV on its k-mesh, though a mesh can miss the band edges.", "d is half of χ⁽²⁾, in Voigt's notation with x along a and z along c. Symmetry, and Kleinman's at low frequency, gives the entries that aren't listed, and all change sign in the inverted crystal.", "A powder's d is Kurtz and Perry's root mean square over orientations, which ignores phase matching. The largest d is a size, without its sign.", "Miller's ratio is the powder's d over the cube of the mean linear susceptibility.", "The remaining notes are on the crystal's structure and ground state.", "The gap in r²SCAN is typically 20 to 30% too narrow, by our tests."], "structure": {"cell": {"a": 7.54, "c": 6.974}, "sites": [["Ba", "1a", 0, 0, 0], ["Ba", "1b", "1/3", "2/3", 0.1364], ["Ba", "1c", "2/3", "1/3", 0.1728], ["Ge", "3d", 0.037, 0.7818, 0.4745], ["Ge", "3d", 0.4456, 0.0672, 0.6996], ["O", "3d", 0.0043, 0.3745, 0.9327], ["O", "3d", 0.1165, 0.42, 0.5178], ["O", "3d", 0.2935, 0.2886, 0.2378], ["N", "1a", 0, 0, 0.5334], ["N", "3d", 0.4197, 0.2936, 0.6432]], "relaxed_in": "r²SCAN", "starting_structure": "a guess, made by putting other elements into another crystal's structure, and relaxing or resizing it with learned potentials"}, "values": {"powder_d_pm_per_V": 0.65, "largest_d_with_pump_and_harmonic_polarised_alike_pm_per_V": 0.9, "light_polarised_for_that_d": "at θ = 75° from z and φ = −47° from x", "d_pm_per_V": {"d11": 0.62, "d22": -0.52, "d33": -0.49, "d31": -0.22}, "refractive_indices_for_light_polarised": {"across c": 1.871, "along c": 1.837}, "miller_ratio_pm_per_V": 0.044}, "ground_state": {"method": "r²SCAN", "program": "dft", "energy_above_hull_meV_per_atom": 1, "magnetic_order": "none"}, "run_times": {"this_property": ["r²SCAN DFPT Raman tensors and χ⁽²⁾ with their ground state (22 atoms, 12 k-points, 3×3×3 k-mesh for the density and further k-points of its own for the field's response): 95 s on 16 vCPUs (AMD EPYC)."]}}